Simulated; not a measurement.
{"material": "amorphous Zn₅₇Si₂₂Sn₂₁ oxide", "family": "amorphous oxide semiconductors", "design": {"base": "Zn", "second": "Sn", "second_percent": 21, "third": "Si", "third_percent": 22, "fourth": null, "fourth_percent": 0}, "nominal_atomic_percent": {"O": 58.85, "Si": 9.05, "Sn": 8.64, "Zn": 23.46}, "method": "One cell of this glass, which learned potentials quenched from the melt and DFT then relaxed. One cell's values scatter about the glass's. Springs kept the hot anions from pairing. So fast a quench leaves more disorder than a real glass has, and the composition may really crystallise or unmix. VASP then calculated the cells in r²SCAN+rVV10 at one k-point, without spin. A cell counts as relaxed if no force is over 0.15 eV/Å. A learned potential proposes how the ions follow a strain or a field, and directions in which it slides are pinned. That can leave one cell's modulus a fifth too high. The moduli are Voigt's averages, an upper bound. Neighbours are counted within 1.32 times the cation's usual distance to its three nearest anions, and their means are over the cations. The mean bond length averages each kind of bond's median. The formation energy is from the elements' crystals and molecules, whose runs had their own cutoff and k-meshes, with no correction. The electrons' responses are plain r²SCAN's. ε∞ is from our DFT code, by perturbation theory on a 3×3×3 mesh, with the cells as VASP had relaxed them. The ions' part of κ is VASP's, with Born charges from a finite field at one k-point. The spectrum is VASP's, of independent electrons on a 3×3×3 mesh, with the empty bands raised by HSE06's shift. Tauc's line is fitted where α is 30,000 to 200,000 per cm, and no gap is given where it ends well below the cells' lowest transitions. The index is at 633 nm, from our DFT code's ε∞, with that spectrum's dispersion.", "check_against_measurements": {"summary": "Against measurements on dense films and bulk glasses of oxides and oxynitrides, this method's mean error, and its root-mean-square error in a change, were: density 1% low and 5% (45 cases); Young's modulus 18% low and 21% (29 cases); index 1% high and 3% (34 cases); dielectric constant κ 3% low and 37% (76 cases); Tauc gap 13% low and 23% (31 cases, and 1 with no value). Over amorphous materials of all sorts, they were 1% high and 2% for 50 bond lengths, and 1% high and 13% for 53 coordination numbers. No formation energy or thermal conductivity was compared. Those cases had ε∞ from VASP's finite field at one k-point, so the index and κ with our DFT code's ε∞ haven't been compared with measurements.", "properties": {"density": {"bar": "met", "least_change_taken_as_resolved": "12%"}, "Young's modulus": {"bar": "missed, with an error in a change of 21% (23% among films), against a bar of 11% and 64% for predicting no change", "least_change_taken_as_resolved": "26%"}, "refractive index": {"bar": "missed, with an error in a change of 4.1% among films, against a bar of 3.5% and 19% for predicting no change", "least_change_taken_as_resolved": "7%"}, "dielectric constant κ": {"bar": "missed, with an error in a change of 37% (45% among films), against a bar of 15% and 90% for predicting no change", "least_change_taken_as_resolved": "57%"}, "mean bond length": {"bar": "missed, with an error in a change of 2.7% among films, against a bar of 2% and 22% for predicting no change", "least_change_taken_as_resolved": "4%"}, "mean coordination number": {"bar": "missed, with an error in a change of 13% (15% among films), against a bar of 10% and 69% for predicting no change", "least_change_taken_as_resolved": "17%"}}}, "atoms_in_the_cell": {"O": 60, "Si": 9, "Sn": 9, "Zn": 24}, "density_g_per_cm3": 4.949, "youngs_modulus_gpa": 94.675, "mean_coordination": 4.5, "mean_bond_length_angstrom": 1.941, "formation_energy_ev_per_atom": -1.975, "static_dielectric_constant": 10.256, "refractive_index": 1.906, "bulk_modulus_gpa": 74.596, "shear_modulus_gpa": 36.739, "electronic_dielectric_constant": 3.507, "hse06_gap_between_levels_at_gamma_ev": 2.62, "failures": [], "structure_from_the_learned_potential": {"cubic_cell_side_angstrom": 10.93, "positions_angstrom": {"O": [[6.21, 1.51, 2.345], [3.326, 1.226, 1.877], [1.266, 4.211, 1.962], [9.047, 7.102, 8.085], [3.114, 5.696, 0.812], [9.198, 0.048, 0.941], [6.712, 4.492, 4.064], [1.683, 1.922, 4.315], [1.67, 3.813, 9.587], [9.758, 3.074, 0.827], [3.926, 3.983, 2.549], [8.739, 4.131, 6.456], [9.973, 7.134, 2.204], [4.356, 2.159, 10.179], [7.598, 10.683, 3.931], [5.682, 8.495, 9.666], [1.26, 1.358, 0.13], [8.403, 5.266, 1.094], [7.962, 8.433, 0.36], [10.467, 1.519, 9.053], [9.851, 1.51, 3.9], [6.146, 8.367, 6.648], [3.877, 5.182, 9.226], [8.731, 9.227, 6.013], [2.528, 6.065, 3.361], [4.483, 2.121, 4.869], [2.631, 10.315, 3.958], [9.982, 4.322, 3.524], [5.564, 0.276, 7.909], [9.362, 4.024, 9.03], [4.365, 5.517, 5.298], [1.966, 6.25, 5.92], [0.89, 8.392, 6.807], [2.337, 9.973, 0.642], [6.133, 3.74, 0.762], [0.868, 0.306, 2.455], [7.936, 9.917, 9.142], [3.47, 10.172, 6.402], [6.455, 5.438, 6.83], [0.501, 10.741, 5.353], [5.209, 10.084, 4.444], [2.594, 1.607, 7.898], [3.463, 7.642, 7.594], [9.034, 0.962, 6.768], [1.118, 6.496, 8.458], [3.644, 7.985, 4.747], [0.129, 5.816, 10.871], [9.86, 9.262, 3.519], [7.595, 1.942, 9.75], [7.628, 7.744, 3.335], [6.861, 2.138, 5.717], [9.507, 6.766, 4.855], [5.59, 6.475, 1.133], [0.506, 3.158, 6.431], [6.314, 10.563, 0.203], [4.777, 3.13, 7.312], [1.828, 9.937, 8.957], [7.033, 5.132, 9.592], [2.667, 7.779, 10.348], [0.125, 8.708, 10.595]], "Si": [[6.964, 9.301, 10.333], [2.026, 0.52, 1.256], [1.93, 7.211, 7.236], [9.268, 7.735, 3.564], [1.698, 9.098, 10.347], [3.725, 9.595, 4.883], [3.124, 6.424, 4.8], [2.671, 4.969, 2.169], [1.34, 0.378, 4.058]], "Sn": [[9.385, 10.818, 4.952], [7.981, 3.707, 10.739], [8.104, 5.294, 7.945], [9.907, 2.697, 7.459], [6.077, 1.04, 4.228], [3.424, 3.214, 8.779], [2.031, 5.741, 10.085], [10.321, 5.093, 1.734], [5.68, 3.89, 5.69]], "Zn": [[7.783, 8.727, 7.637], [5.047, 6.712, 6.913], [10.331, 7.124, 9.594], [8.557, 4.903, 4.632], [7.212, 0.976, 7.296], [7.439, 6.934, 1.463], [0.196, 2.958, 10.413], [1.572, 10.183, 6.974], [1.398, 0.885, 9.172], [9.805, 9.073, 1.19], [5.318, 5.142, 10.531], [3.236, 2.432, 3.438], [10.079, 7.783, 6.349], [4.135, 1.232, 6.768], [4.848, 2.259, 1.121], [0.076, 3.096, 4.595], [9.01, 0.549, 9.944], [4.817, 9.318, 7.846], [7.433, 0.146, 1.756], [5.845, 4.808, 2.401], [6.854, 8.835, 4.801], [4.477, 7.634, 0.089], [5.828, 1.03, 9.742], [10.019, 1.488, 2.011]]}}, "structure_relaxed_by_dft": {"cubic_cell_side_angstrom": 10.891, "positions_angstrom": {"O": [[6.198, 1.54, 2.341], [3.327, 1.203, 1.898], [1.26, 4.165, 1.936], [9.003, 7.091, 8.063], [3.12, 5.619, 0.766], [9.173, 0.064, 0.935], [6.691, 4.469, 4.043], [1.677, 1.916, 4.318], [1.656, 3.792, 9.522], [9.703, 3.061, 0.825], [3.928, 3.948, 2.528], [8.704, 4.098, 6.437], [9.969, 7.099, 2.207], [4.295, 2.138, 10.145], [7.588, 10.648, 3.883], [5.66, 8.458, 9.635], [1.269, 1.371, 0.149], [8.369, 5.253, 1.081], [7.957, 8.404, 0.351], [10.448, 1.515, 9.024], [9.824, 1.52, 3.901], [6.1, 8.323, 6.623], [3.859, 5.175, 9.137], [8.677, 9.193, 5.985], [2.527, 6.033, 3.315], [4.478, 2.111, 4.868], [2.61, 10.258, 3.94], [9.956, 4.315, 3.515], [5.546, 0.26, 7.886], [9.338, 4.025, 9.01], [4.322, 5.454, 5.288], [1.935, 6.235, 5.875], [0.877, 8.387, 6.778], [2.333, 9.929, 0.653], [6.108, 3.725, 0.731], [0.853, 0.305, 2.453], [7.909, 9.892, 9.107], [3.463, 10.125, 6.375], [6.44, 5.42, 6.79], [0.491, 10.712, 5.352], [5.198, 10.046, 4.415], [2.574, 1.595, 7.832], [3.433, 7.613, 7.571], [9.025, 0.961, 6.759], [1.079, 6.472, 8.41], [3.648, 7.937, 4.712], [0.131, 5.797, 10.835], [9.837, 9.232, 3.502], [7.557, 1.938, 9.65], [7.605, 7.708, 3.319], [6.863, 2.123, 5.705], [9.47, 6.736, 4.853], [5.553, 6.458, 1.145], [0.534, 3.218, 6.422], [6.285, 10.525, 0.215], [4.808, 3.101, 7.312], [1.845, 9.908, 8.931], [6.997, 5.123, 9.543], [2.64, 7.737, 10.317], [0.11, 8.694, 10.557]], "Si": [[6.943, 9.267, 10.298], [2.024, 0.513, 1.27], [1.902, 7.191, 7.197], [9.245, 7.702, 3.558], [1.687, 9.066, 10.315], [3.719, 9.547, 4.858], [3.108, 6.383, 4.766], [2.668, 4.923, 2.137], [1.329, 0.372, 4.053]], "Sn": [[9.343, 10.791, 4.946], [7.946, 3.694, 10.683], [8.082, 5.282, 7.911], [9.903, 2.7, 7.437], [6.073, 1.035, 4.215], [3.411, 3.201, 8.723], [2.014, 5.717, 10.018], [10.283, 5.073, 1.725], [5.665, 3.867, 5.67]], "Zn": [[7.724, 8.709, 7.607], [5.011, 6.665, 6.919], [10.263, 7.109, 9.582], [8.523, 4.888, 4.62], [7.203, 1.018, 7.329], [7.405, 6.916, 1.449], [0.196, 2.954, 10.387], [1.569, 10.181, 6.96], [1.425, 0.895, 9.165], [9.794, 9.064, 1.227], [5.278, 5.138, 10.475], [3.226, 2.425, 3.446], [10.03, 7.76, 6.35], [4.136, 1.208, 6.732], [4.813, 2.263, 1.125], [0.079, 3.098, 4.588], [8.988, 0.544, 9.901], [4.779, 9.276, 7.829], [7.411, 0.15, 1.76], [5.839, 4.788, 2.381], [6.826, 8.783, 4.788], [4.446, 7.616, 0.101], [5.778, 1.018, 9.713], [9.983, 1.496, 2.011]]}}, "run_times": ["r²SCAN response to a field in our DFT code, 4 runs (97 to 102 atoms): 23 to 32 s each on one H100."]}